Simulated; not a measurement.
{"material": "amorphous MgTiO₃ on Si", "family": "amorphous insulators on silicon, germanium and other cubic channels", "design": {"channel": "Si", "host": "Mg", "guest": "Ti", "share": 0.5, "nitrogen": 0}, "what": "one periodic stack of amorphous MgTiO₃ and Si(001), with two interfaces", "formula": "Mg25Ti25O91Si88", "method": "A stack is periodic, with two abrupt interfaces on Si(001), and has no native oxide, interlayer, hydrogen or fixed charge. The insulator has just enough extra anions to take the electrons of the faces' cut bonds. The insulator was melted and quenched between the faces by the learned potential PET-MAD, with every mass set to 25 u, under restraints that keep the channel whole, its back bonds free of anions, the anions apart and the film unpolarised. Then r²SCAN relaxed it for up to about eight steps at one k-point, with the channel's inner planes held, and lined up the two sides by the potentials at their atoms. The insulator's edges are medians over 6 cells of the glass alone, which PET-MAD quenched and r²SCAN relaxed. They are from PBE0 with 1/ε∞ of exact exchange, in one snapshot of PET-MAD's zero-point and 300 K vibrations. The channel's edges are HSE06's at r²SCAN's lattice, with the valence edge raised as spin–orbit coupling raises r²SCAN's. The code is our DFT code, but for the channel's lattice and spin–orbit shift and the glass's ε∞, which are VASP's.", "check_against_measurements": {"summary": "This method failed its check, against internal photoemission from one group on 12 channels and photoemission from seven groups on silicon. Between channels, a change in the insulator's conduction edge over the channel's valence edge was 0.68 eV off (root mean square), where 0.5 was allowed and predicting no change gives 0.70. A change of insulator was 0.69 eV off for electrons, against 0.64, and 0.87 for holes, against 0.92. Without silica, both were about twice as far off as predicting no change. Against internal photoemission, the conduction edges of insulators other than silica lay 0.5 eV too low on silicon, on average, and 0.5 eV too high on germanium. Barriers for holes were 0.7 eV too high on average, and Al₂O₃'s and HfO₂'s on silicon 0.9 to 2.3 eV too high. Nine of the alloy channels weren't compared, SiGe among them. The channel's gap, which the barrier for electrons subtracts, is unchecked, as are the density, the permittivity and the bonds.", "properties": {}}, "caveats": ["The potential feels no long-range field, and it sets where the ions near the interface end up, and so the interface's dipole. Melting eight pairs again in r²SCAN moved their mean barriers by up to 0.7 eV, and the standard errors leave that out.", "A stack has a gap if r²SCAN gives it over 0.3 eV at its one k-point. The others are averaged in, and the mean is unsound if they are the majority.", "By our own rule, a cell is partly crystallised if its cations' strongest Bragg peak is over half a perfect crystal's. Glassy ones have 0.15 to 0.4 of it, and some lie between.", "The hybrid's gaps of these glasses can miss those of real films by about 2 eV either way. Silica's is 9.9 eV against a measured 8.9 (Afanas'ev and Stesmans, 2000)."], "against_photoemission": "This very pair wasn't compared. In the check's MgO on Si, the insulator's conduction edge over the channel's valence edge is 0.80 eV below one group's measured value, and the barrier for holes is 0.31 eV above what follows from that group's gap of the insulator. In the check's TiO₂ on Si, the barrier for holes is 1.13 eV above one group's measured value. This design may miss by another amount.", "this_stack": {"electron_barrier_ev": 0.719, "hole_barrier_ev": 3.401, "r2scan_gap_at_one_k_point_ev": 0.759}, "mean_of_all_stacks": {"electron_barrier_ev": 0.495, "hole_barrier_ev": 3.624, "percent_with_a_gap": 60.0}, "partly_crystallised": false, "strongest_bragg_peak_of_the_cations": 0.202, "mean_atom_of_the_channel_faces": {"bonds_to_insulator_anions": 2.0, "bonds_to_insulator_cations": 0.062, "bonds_along_the_face": 0.0, "share_with_under_four_bonds": 0.0}, "largest_force_left_ev_angstrom": 0.079, "quench_ps": 14.1, "structure_from_learned_potential": {"lattice_angstrom": [[10.88, 0.0, 0.0], [0.0, 10.88, 0.0], [0.0, 0.0, 30.392]], "sites_fractional": [["Si", 0.9813, 0.0005, 0.4481], ["Si", 0.2703, 0.2867, 0.4474], ["Si", 0.0206, 0.5158, 0.4509], ["Si", 0.2295, 0.7252, 0.4529], ["Si", 0.5316, 0.0154, 0.4508], ["Si", 0.736, 0.2321, 0.4484], ["Si", 0.4795, 0.4978, 0.4471], ["Si", 0.7935, 0.7758, 0.4447], ["Si", 0.1263, 0.3818, 0.4013], ["Si", 0.3783, 0.1265, 0.4086], ["Si", 0.1275, 0.8787, 0.4084], ["Si", 0.3688, 0.6304, 0.4021], ["Si", 0.6262, 0.3805, 0.4062], ["Si", 0.872, 0.1284, 0.4002], ["Si", 0.6339, 0.8761, 0.4037], ["Si", 0.8873, 0.625, 0.4022], ["Si", 0.0016, 0.2529, 0.3578], ["Si", 0.2523, 0.0023, 0.3617], ["Si", 0.0079, 0.7553, 0.3586], ["Si", 0.251, 0.5036, 0.3565], ["Si", 0.5013, 0.2513, 0.3604], ["Si", 0.7504, 0.0003, 0.3565], ["Si", 0.5018, 0.7529, 0.3594], ["Si", 0.7516, 0.5024, 0.3596], ["Si", 0.125, 0.125, 0.3132], ["Si", 0.375, 0.375, 0.3132], ["Si", 0.125, 0.625, 0.3132], ["Si", 0.375, 0.875, 0.3132], ["Si", 0.625, 0.125, 0.3132], ["Si", 0.875, 0.375, 0.3132], ["Si", 0.625, 0.625, 0.3132], ["Si", 0.875, 0.875, 0.3132], ["Si", 0.0, 0.0, 0.2685], ["Si", 0.25, 0.25, 0.2685], ["Si", 0.0, 0.5, 0.2685], ["Si", 0.25, 0.75, 0.2685], ["Si", 0.5, 0.0, 0.2685], ["Si", 0.75, 0.25, 0.2685], ["Si", 0.5, 0.5, 0.2685], ["Si", 0.75, 0.75, 0.2685], ["Si", 0.125, 0.375, 0.2237], ["Si", 0.375, 0.125, 0.2237], ["Si", 0.125, 0.875, 0.2237], ["Si", 0.375, 0.625, 0.2237], ["Si", 0.625, 0.375, 0.2237], ["Si", 0.875, 0.125, 0.2237], ["Si", 0.625, 0.875, 0.2237], ["Si", 0.875, 0.625, 0.2237], ["Si", 0.0, 0.25, 0.179], ["Si", 0.25, 0.0, 0.179], ["Si", 0.0, 0.75, 0.179], ["Si", 0.25, 0.5, 0.179], ["Si", 0.5, 0.25, 0.179], ["Si", 0.75, 0.0, 0.179], ["Si", 0.5, 0.75, 0.179], ["Si", 0.75, 0.5, 0.179], ["Si", 0.125, 0.125, 0.1342], ["Si", 0.375, 0.375, 0.1342], ["Si", 0.125, 0.625, 0.1342], ["Si", 0.375, 0.875, 0.1342], ["Si", 0.625, 0.125, 0.1342], ["Si", 0.875, 0.375, 0.1342], ["Si", 0.625, 0.625, 0.1342], ["Si", 0.875, 0.875, 0.1342], ["Si", 0.9977, 0.0027, 0.0886], ["Si", 0.2498, 0.2498, 0.0884], ["Si", 0.0012, 0.4966, 0.0872], ["Si", 0.2505, 0.7495, 0.0918], ["Si", 0.5064, 0.9942, 0.0908], ["Si", 0.754, 0.2516, 0.0882], ["Si", 0.5063, 0.496, 0.0884], ["Si", 0.7538, 0.7467, 0.0868], ["Si", 0.1268, 0.3704, 0.0404], ["Si", 0.3782, 0.1168, 0.0485], ["Si", 0.125, 0.8724, 0.0478], ["Si", 0.3787, 0.6275, 0.0482], ["Si", 0.6352, 0.3772, 0.0407], ["Si", 0.884, 0.1342, 0.0415], ["Si", 0.6352, 0.8799, 0.0424], ["Si", 0.8765, 0.6196, 0.0398], ["Si", 0.9907, 0.2665, 0.9887], ["Si", 0.2634, 0.9801, 0.0041], ["Si", 0.0297, 0.7296, 0.001], ["Si", 0.2378, 0.5246, 0.0031], ["Si", 0.5231, 0.2199, 0.0059], ["Si", 0.7407, 0.0311, 0.9974], ["Si", 0.4803, 0.7735, 0.0045], ["Si", 0.7794, 0.4777, 0.989], ["O", 0.2643, 0.9314, 0.8059], ["O", 0.738, 0.5292, 0.941], ["Ti", 0.101, 0.2719, 0.6118], ["O", 0.0381, 0.2158, 0.942], ["Mg", 0.7143, 0.4961, 0.7772], ["O", 0.2584, 0.2803, 0.5862], ["O", 0.3694, 0.874, 0.989], ["Mg", 0.5019, 0.056, 0.6727], ["O", 0.1425, 0.1417, 0.8482], ["O", 0.2748, 0.2971, 0.8926], ["O", 0.974, 0.6535, 0.8698], ["O", 0.0195, 0.4479, 0.735], ["Mg", 0.6323, 0.1964, 0.5318], ["O", 0.3824, 0.0169, 0.8969], ["O", 0.1289, 0.5813, 0.671], ["Mg", 0.4741, 0.5486, 0.678], ["Mg", 0.0283, 0.8676, 0.733], ["O", 0.3407, 0.6359, 0.6444], ["Ti", 0.0488, 0.2739, 0.7317], ["O", 0.8733, 0.5539, 0.8056], ["Ti", 0.7587, 0.7196, 0.7025], ["Mg", 0.6932, 0.6667, 0.6078], ["Mg", 0.1687, 0.5625, 0.7363], ["O", 0.076, 0.8691, 0.6642], ["O", 0.6829, 0.3842, 0.7285], ["Ti", 0.9784, 0.4805, 0.6719], ["Ti", 0.8073, 0.9955, 0.8914], ["O", 0.5194, 0.579, 0.4894], ["Ti", 0.548, 0.3908, 0.8477], ["Ti", 0.1558, 0.0562, 0.7909], ["O", 0.8519, 0.3719, 0.6569], ["Mg", 0.3305, 0.3683, 0.533], ["Ti", 0.3862, 0.3751, 0.9241], ["O", 0.1208, 0.6233, 0.4623], ["O", 0.9518, 0.2871, 0.7923], ["O", 0.5796, 0.9603, 0.6234], ["O", 0.8715, 0.5998, 0.69], ["O", 0.6448, 0.988, 0.888], ["O", 0.8751, 0.8982, 0.4646], ["Ti", 0.3299, 0.1205, 0.5865], ["Mg", 0.2395, 0.2942, 0.8267], ["Ti", 0.86, 0.7335, 0.8208], ["O", 0.6079, 0.6927, 0.6675], ["Mg", 0.411, 0.6505, 0.5387], ["Ti", 0.5148, 0.0873, 0.8744], ["Mg", 0.7974, 0.0473, 0.7022], ["O", 0.8827, 0.3709, 0.9792], ["O", 0.8572, 0.1265, 0.8567], ["O", 0.8439, 0.0286, 0.637], ["O", 0.2277, 0.0137, 0.5587], ["Mg", 0.1976, 0.0201, 0.668], ["O", 0.471, 0.7594, 0.8686], ["Mg", 0.997, 0.2307, 0.8801], ["Mg", 0.8224, 0.511, 0.8774], ["O", 0.4405, 0.273, 0.9663], ["Mg", 0.6654, 0.6177, 0.5238], ["O", 0.7349, 0.0684, 0.7673], ["O", 0.1903, 0.7448, 0.7295], ["O", 0.3491, 0.1, 0.6451], ["O", 0.5329, 0.5547, 0.8045], ["O", 0.837, 0.7564, 0.6265], ["O", 0.2911, 0.6573, 0.8091], ["O", 0.288, 0.7561, 0.5002], ["O", 0.9107, 0.873, 0.8693], ["Mg", 0.915, 0.4245, 0.5589], ["Ti", 0.2081, 0.7492, 0.67], ["O", 0.7054, 0.6569, 0.8611], ["O", 0.1791, 0.2176, 0.766], ["O", 0.5166, 0.3473, 0.5429], ["O", 0.333, 0.8655, 0.6735], ["O", 0.5706, 0.416, 0.6474], ["Ti", 0.8764, 0.1299, 0.7909], ["O", 0.2038, 0.2696, 0.4945], ["Mg", 0.0509, 0.0638, 0.5567], ["O", 0.0999, 0.1116, 0.6229], ["O", 0.5261, 0.2532, 0.8834], ["O", 0.6245, 0.1229, 0.9848], ["Ti", 0.5868, 0.7235, 0.8214], ["O", 0.658, 0.7889, 0.5582], ["Mg", 0.225, 0.1224, 0.9091], ["O", 0.9973, 0.7834, 0.9521], ["O", 0.9747, 0.4035, 0.8668], ["O", 0.8405, 0.8678, 0.7085], ["Ti", 0.9348, 0.8822, 0.6265], ["Ti", 0.3246, 0.7955, 0.8357], ["Mg", 0.5977, 0.6281, 0.9146], ["O", 0.2845, 0.5289, 0.5582], ["O", 0.5142, 0.7321, 0.9551], ["O", 0.6609, 0.1524, 0.6748], ["O", 0.7949, 0.2642, 0.4954], ["O", 0.3767, 0.3916, 0.4639], ["O", 0.5088, 0.9781, 0.729], ["Ti", 0.5908, 0.9684, 0.7796], ["Ti", 0.6972, 0.3261, 0.6758], ["O", 0.4784, 0.0993, 0.5611], ["Ti", 0.1989, 0.5708, 0.6065], ["O", 0.1747, 0.4584, 0.8012], ["O", 0.1761, 0.9977, 0.7321], ["O", 0.968, 0.7711, 0.7838], ["O", 0.8147, 0.002, 0.9513], ["Mg", 0.242, 0.8396, 0.5548], ["O", 0.2026, 0.0243, 0.96], ["O", 0.7787, 0.7144, 0.4921], ["O", 0.1347, 0.6267, 0.9892], ["O", 0.3021, 0.4846, 0.9574], ["O", 0.9985, 0.2537, 0.5629], ["O", 0.4939, 0.4871, 0.8943], ["O", 0.0193, 0.0793, 0.4909], ["O", 0.5095, 0.0717, 0.815], ["O", 0.707, 0.6745, 0.7574], ["O", 0.9921, 0.0108, 0.7897], ["O", 0.9788, 0.4448, 0.4952], ["Mg", 0.3845, 0.8453, 0.9231], ["O", 0.2171, 0.7996, 0.886], ["O", 0.0479, 0.4643, 0.6064], ["O", 0.4721, 0.8195, 0.7883], ["O", 0.4179, 0.8189, 0.5739], ["O", 0.9287, 0.158, 0.7255], ["O", 0.5427, 0.5802, 0.5797], ["O", 0.4065, 0.3575, 0.8114], ["O", 0.6912, 0.2489, 0.5946], ["Mg", 0.3347, 0.8853, 0.7417], ["Ti", 0.6048, 0.4215, 0.5848], ["Ti", 0.5478, 0.9202, 0.5565], ["O", 0.7109, 0.0259, 0.5529], ["O", 0.7052, 0.3986, 0.8365], ["Mg", 0.8123, 0.8702, 0.5322], ["Mg", 0.4655, 0.7901, 0.6371], ["Ti", 0.0025, 0.4459, 0.811], ["O", 0.5131, 0.9371, 0.4957], ["Ti", 0.3689, 0.5134, 0.7891], ["O", 0.7037, 0.8503, 0.8117], ["O", 0.7548, 0.5051, 0.5676], ["O", 0.3578, 0.5196, 0.7314], ["O", 0.1613, 0.7278, 0.5987], ["Mg", 0.0115, 0.2619, 0.4976], ["O", 0.962, 0.9088, 0.5682], ["Ti", 0.042, 0.7811, 0.895], ["O", 0.6218, 0.135, 0.4651], ["O", 0.0913, 0.3135, 0.6739], ["Ti", 0.7028, 0.0844, 0.6108]]}, "structure_after_r2scan": {"lattice_angstrom": [[10.88, 0.0, 0.0], [0.0, 10.88, 0.0], [0.0, 0.0, 30.392]], "sites_fractional": [["Si", 0.9713, 0.9958, 0.4484], ["Si", 0.2738, 0.2789, 0.4451], ["Si", 0.016, 0.5033, 0.4473], ["Si", 0.2163, 0.7177, 0.4525], ["Si", 0.5229, 0.0074, 0.4492], ["Si", 0.7171, 0.2337, 0.4504], ["Si", 0.4702, 0.4976, 0.4459], ["Si", 0.7863, 0.7704, 0.4444], ["Si", 0.1273, 0.3743, 0.3998], ["Si", 0.376, 0.1198, 0.4067], ["Si", 0.1198, 0.8758, 0.4091], ["Si", 0.3618, 0.6315, 0.4019], ["Si", 0.619, 0.3814, 0.4058], ["Si", 0.8639, 0.1312, 0.4032], ["Si", 0.6306, 0.8719, 0.4032], ["Si", 0.8825, 0.6206, 0.4021], ["Si", 0.9971, 0.2486, 0.358], ["Si", 0.2472, 0.9977, 0.361], ["Si", 0.0039, 0.7518, 0.3586], ["Si", 0.2496, 0.5013, 0.3559], ["Si", 0.4991, 0.2489, 0.3596], ["Si", 0.7487, 1.0, 0.3572], ["Si", 0.4985, 0.7505, 0.3588], ["Si", 0.7485, 0.4997, 0.3591], ["Si", 0.125, 0.125, 0.3132], ["Si", 0.375, 0.375, 0.3132], ["Si", 0.125, 0.625, 0.3132], ["Si", 0.375, 0.875, 0.3132], ["Si", 0.625, 0.125, 0.3132], ["Si", 0.875, 0.375, 0.3132], ["Si", 0.625, 0.625, 0.3132], ["Si", 0.875, 0.875, 0.3132], ["Si", 0.0, 0.0, 0.2685], ["Si", 0.25, 0.25, 0.2685], ["Si", 0.0, 0.5, 0.2685], ["Si", 0.25, 0.75, 0.2685], ["Si", 0.5, 0.0, 0.2685], ["Si", 0.75, 0.25, 0.2685], ["Si", 0.5, 0.5, 0.2685], ["Si", 0.75, 0.75, 0.2685], ["Si", 0.125, 0.375, 0.2237], ["Si", 0.375, 0.125, 0.2237], ["Si", 0.125, 0.875, 0.2237], ["Si", 0.375, 0.625, 0.2237], ["Si", 0.625, 0.375, 0.2237], ["Si", 0.875, 0.125, 0.2237], ["Si", 0.625, 0.875, 0.2237], ["Si", 0.875, 0.625, 0.2237], ["Si", 0.0, 0.25, 0.179], ["Si", 0.25, 0.0, 0.179], ["Si", 0.0, 0.75, 0.179], ["Si", 0.25, 0.5, 0.179], ["Si", 0.5, 0.25, 0.179], ["Si", 0.75, 0.0, 0.179], ["Si", 0.5, 0.75, 0.179], ["Si", 0.75, 0.5, 0.179], ["Si", 0.125, 0.125, 0.1342], ["Si", 0.375, 0.375, 0.1342], ["Si", 0.125, 0.625, 0.1342], ["Si", 0.375, 0.875, 0.1342], ["Si", 0.625, 0.125, 0.1342], ["Si", 0.875, 0.375, 0.1342], ["Si", 0.625, 0.625, 0.1342], ["Si", 0.875, 0.875, 0.1342], ["Si", 0.9993, 0.0008, 0.0881], ["Si", 0.2483, 0.2509, 0.0888], ["Si", 0.0006, 0.495, 0.0873], ["Si", 0.2502, 0.7496, 0.0915], ["Si", 0.5059, 0.9955, 0.0917], ["Si", 0.7532, 0.2512, 0.0878], ["Si", 0.5038, 0.4987, 0.088], ["Si", 0.7531, 0.7462, 0.0876], ["Si", 0.1246, 0.3687, 0.0396], ["Si", 0.3763, 0.117, 0.0502], ["Si", 0.1256, 0.8704, 0.0464], ["Si", 0.376, 0.6291, 0.0464], ["Si", 0.6301, 0.3768, 0.0409], ["Si", 0.8826, 0.1307, 0.0409], ["Si", 0.6329, 0.8794, 0.0439], ["Si", 0.8726, 0.617, 0.0408], ["Si", 0.9855, 0.2635, 0.9889], ["Si", 0.2669, 0.9818, 0.0049], ["Si", 0.0229, 0.7265, 0.002], ["Si", 0.231, 0.5266, 0.003], ["Si", 0.5163, 0.2207, 0.0067], ["Si", 0.7327, 0.0312, 0.9987], ["Si", 0.4803, 0.778, 0.0043], ["Si", 0.7752, 0.4737, 0.9908], ["O", 0.2435, 0.9334, 0.8058], ["O", 0.7303, 0.5209, 0.9422], ["Ti", 0.0713, 0.2685, 0.6098], ["O", 0.0247, 0.2129, 0.9406], ["Mg", 0.6898, 0.4984, 0.7765], ["O", 0.2291, 0.2731, 0.5848], ["O", 0.3784, 0.8849, 0.9855], ["Mg", 0.4728, 0.0575, 0.6722], ["O", 0.1162, 0.1447, 0.849], ["O", 0.2574, 0.2988, 0.8933], ["O", 0.9278, 0.6494, 0.8707], ["O", 0.9949, 0.437, 0.7346], ["Mg", 0.5972, 0.1897, 0.5321], ["O", 0.3524, 0.0246, 0.894], ["O", 0.1055, 0.576, 0.6724], ["Mg", 0.4492, 0.5455, 0.6791], ["Mg", 0.0038, 0.8646, 0.734], ["O", 0.316, 0.6309, 0.645], ["Ti", 0.024, 0.2644, 0.7317], ["O", 0.8515, 0.5489, 0.8032], ["Ti", 0.7412, 0.7151, 0.7018], ["Mg", 0.6614, 0.666, 0.6092], ["Mg", 0.1404, 0.5584, 0.7371], ["O", 0.0476, 0.8642, 0.6642], ["O", 0.6504, 0.3844, 0.7295], ["Ti", 0.9565, 0.4693, 0.6712], ["Ti", 0.7655, 0.9934, 0.8913], ["O", 0.5035, 0.5748, 0.49], ["Ti", 0.5253, 0.3994, 0.8462], ["Ti", 0.1305, 0.0568, 0.7926], ["O", 0.8241, 0.3655, 0.6592], ["Mg", 0.3118, 0.3644, 0.5334], ["Ti", 0.3747, 0.3703, 0.9241], ["O", 0.1126, 0.6107, 0.463], ["O", 0.9244, 0.2796, 0.7927], ["O", 0.5514, 0.9581, 0.6236], ["O", 0.8512, 0.5931, 0.6909], ["O", 0.5959, 0.9855, 0.895], ["O", 0.8665, 0.8924, 0.465], ["Ti", 0.2987, 0.1124, 0.5857], ["Mg", 0.2139, 0.2984, 0.8283], ["Ti", 0.8212, 0.7271, 0.817], ["O", 0.5819, 0.6886, 0.6698], ["Mg", 0.3912, 0.6437, 0.5386], ["Ti", 0.4825, 0.0968, 0.8716], ["Mg", 0.7689, 0.0435, 0.7024], ["O", 0.8789, 0.3689, 0.9799], ["O", 0.819, 0.1233, 0.8575], ["O", 0.8152, 0.0247, 0.6377], ["O", 0.1974, 0.0014, 0.5603], ["Mg", 0.167, 0.0156, 0.668], ["O", 0.4372, 0.7728, 0.8701], ["Mg", 0.9654, 0.2256, 0.8798], ["Mg", 0.8025, 0.5083, 0.8775], ["O", 0.4334, 0.2676, 0.9657], ["Mg", 0.6472, 0.6159, 0.5238], ["O", 0.708, 0.0564, 0.7663], ["O", 0.159, 0.7424, 0.7304], ["O", 0.3189, 0.0943, 0.6442], ["O", 0.5075, 0.558, 0.804], ["O", 0.8038, 0.7502, 0.6303], ["O", 0.2683, 0.6619, 0.813], ["O", 0.2713, 0.7486, 0.5006], ["O", 0.8649, 0.8713, 0.8706], ["Mg", 0.8515, 0.3772, 0.5403], ["Ti", 0.1787, 0.7431, 0.6704], ["O", 0.6742, 0.6516, 0.8611], ["O", 0.1557, 0.2167, 0.767], ["O", 0.4891, 0.3409, 0.5443], ["O", 0.3018, 0.8606, 0.6738], ["O", 0.546, 0.4138, 0.6476], ["Ti", 0.8473, 0.1242, 0.7903], ["O", 0.2142, 0.252, 0.4934], ["Mg", 0.0205, 0.0523, 0.5588], ["O", 0.0684, 0.1071, 0.6225], ["O", 0.5046, 0.2599, 0.8818], ["O", 0.618, 0.1237, 0.986], ["Ti", 0.5506, 0.7266, 0.8247], ["O", 0.6347, 0.784, 0.5584], ["Mg", 0.1942, 0.1316, 0.9122], ["O", 0.9708, 0.78, 0.9551], ["O", 0.9508, 0.3989, 0.8658], ["O", 0.8205, 0.8648, 0.7074], ["Ti", 0.9029, 0.8762, 0.629], ["Ti", 0.2825, 0.8019, 0.842], ["Mg", 0.5911, 0.6155, 0.9187], ["O", 0.2642, 0.5231, 0.5592], ["O", 0.5335, 0.743, 0.9558], ["O", 0.6327, 0.1503, 0.675], ["O", 0.7496, 0.2752, 0.5002], ["O", 0.3705, 0.3893, 0.4622], ["O", 0.4743, 0.9784, 0.7278], ["Ti", 0.5587, 0.9622, 0.7778], ["Ti", 0.6683, 0.3236, 0.6772], ["O", 0.4477, 0.0912, 0.56], ["Ti", 0.1774, 0.5631, 0.6076], ["O", 0.1473, 0.4612, 0.8007], ["O", 0.1438, 0.9979, 0.7329], ["O", 0.9387, 0.7762, 0.7859], ["O", 0.7946, 0.0009, 0.9497], ["Mg", 0.2181, 0.8283, 0.555], ["O", 0.1983, 0.0432, 0.9654], ["O", 0.7613, 0.7116, 0.492], ["O", 0.1272, 0.6262, 0.987], ["O", 0.2973, 0.4831, 0.958], ["O", 0.9755, 0.2451, 0.5592], ["O", 0.4776, 0.4898, 0.8949], ["O", 0.0086, 0.0711, 0.4924], ["O", 0.4845, 0.0716, 0.8132], ["O", 0.6992, 0.6789, 0.7596], ["O", 0.9666, 0.0112, 0.7934], ["O", 0.9676, 0.4195, 0.4884], ["Mg", 0.4509, 0.882, 0.9226], ["O", 0.1544, 0.8051, 0.8803], ["O", 0.0322, 0.4526, 0.6097], ["O", 0.4502, 0.8152, 0.7856], ["O", 0.3944, 0.8131, 0.5745], ["O", 0.8997, 0.1506, 0.7265], ["O", 0.5197, 0.5766, 0.581], ["O", 0.3789, 0.3641, 0.8122], ["O", 0.6649, 0.2441, 0.594], ["Mg", 0.3051, 0.8807, 0.7426], ["Ti", 0.5801, 0.4175, 0.5846], ["Ti", 0.5217, 0.9151, 0.556], ["O", 0.6838, 0.0219, 0.5532], ["O", 0.6824, 0.4, 0.8348], ["Mg", 0.786, 0.8661, 0.5319], ["Mg", 0.437, 0.7877, 0.6386], ["Ti", 0.9758, 0.4396, 0.8096], ["O", 0.4971, 0.9319, 0.4947], ["Ti", 0.3413, 0.5196, 0.7902], ["O", 0.6682, 0.8509, 0.815], ["O", 0.7284, 0.4921, 0.564], ["O", 0.3309, 0.5235, 0.7323], ["O", 0.1351, 0.7191, 0.5993], ["Mg", 0.037, 0.2502, 0.4972], ["O", 0.9289, 0.8998, 0.5706], ["Ti", 0.9923, 0.7781, 0.8961], ["O", 0.6086, 0.1285, 0.465], ["O", 0.064, 0.3016, 0.674], ["Ti", 0.6755, 0.0807, 0.611]]}, "definitions": "The barrier for holes is the channel's valence edge less the insulator's, and that for electrons is the insulator's conduction edge less the channel's. By our own rule, the glass's valence edge passes over one filled level for every 20 anions, which in oxides usually puts it 0.2 to 0.7 eV under the highest, and with nitrogen can put it further. Its conduction edge passes over up to as many empty levels that are spread over fewer than ten atoms.", "run_times": ["r²SCAN and HSE06 on the channel's crystal in our DFT code (8 atoms): 26 s on 16 vCPUs (Intel Xeon).", "melt, quench and vibrations of the glass with PET-MAD, 6 runs (115 atoms): 2,374 to 3,459 s each on 4 vCPUs (AMD EPYC).", "r²SCAN relaxation of the glass in our DFT code, 6 runs (115 atoms): 113 to 442 s each on 16 vCPUs (AMD EPYC, Intel Xeon).", "levels of the glass in our DFT code, once with HSE06 and twice with dielectric-dependent PBE0, 6 runs (115 atoms): 313 to 863 s each on 16 vCPUs (AMD EPYC, Intel Xeon).", "melt and quench of the insulator on the channel with PET-MAD, 10 runs (229 atoms): 734 to 1,355 s each on 16 vCPUs (AMD EPYC, Intel Xeon).", "r²SCAN relaxation of the stack in our DFT code, 10 runs (229 atoms): 130 to 315 s each on 16 vCPUs (AMD EPYC, Intel Xeon)."]}